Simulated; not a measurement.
{"formula": "LaTaN2S", "space_group": "P4mm", "property": "Bader charges", "method": {"name": "r²SCAN, with Bader's analysis of the density", "program": "our DFT code", "known_error": "In our tests on over 100 crystals, our DFT code's and VASP's mean charges of an element differed by 0.01 e in the median, and by about 0.3 e at most, in perchlorates, where our DFT code's match a calculation with all the electrons."}, "notes": ["A Bader charge is not an oxidation state: in a salt it's usually smaller, and in an alloy it also counts how the atoms share the space.", "Our own script averages the atoms' charges, and gives any maximum of the density on a bond between two like atoms of a non-metal or metalloid to those atoms.", "The values leave out spin–orbit coupling."], "structure": {"cell": {"a": 3.935, "c": 5.813}, "sites": [["La", "1a", 0, 0, 0], ["Ta", "1b", 0.5, 0.5, 0.3457], ["N", "2c", 0.5, 0, 0.2474], ["S", "1b", 0.5, 0.5, 0.7517]], "relaxed_in": "r²SCAN", "starting_structure": "a calculated one from the Alexandria database"}, "values": {"mean_charges_e": {"La": 1.93, "Ta": 2.51, "N": -1.61, "S": -1.23}, "mean_basin_volumes_Å3": {"La": 19.4, "Ta": 11.7, "N": 14.8, "S": 29.4}}, "ground_state": {"method": "r²SCAN", "program": "our DFT code", "energy_above_hull_meV_per_atom": 124, "magnetic_order": "none"}, "notes_on_the_results": {"notes": ["The remaining notes are on the crystal's structure and ground state.", "At its size, the gap in r²SCAN is typically 20 to 40% too narrow, by our tests, and can be under half the real one."]}, "run_times": {"this_property": ["Our DFT code, r²SCAN single point with Bader charges (5 atoms, 392 k-points): 8 s on 4 vCPUs (AMD EPYC)."]}}